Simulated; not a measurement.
{"formula": "Mn2PtAl", "space_group": "I-4m2", "property": "magnetic ground state among collinear orders", "method": {"name": "r²SCAN", "program": "dft", "known_error": "On metals of V to Ni other than oxides and halides in our tests, it told rightly whether a magnet has a net moment or is an antiferromagnet in 82 of 96, made strong magnets' net moments 14% too large on average, and gave moments to 13 of 22 that have no magnetic order. Its competing phases and elements may have used any of our builds. Put on one zero, their energies agreed within 0.13 meV per atom in nine of ten, but about one magnetic run in fifty ended in another state."}, "notes": ["The moments are spins alone, and a site's is that within a sphere whose radius is about 0.4 of its atom's shortest bond.", "A label such as Mn1 counts that element's sites, in the structure's order.", "The values with spin–orbit coupling rest on a further run, with no atom moved and the spins started along c. All the others leave it out.", "Plain r²SCAN's moments in the antiferromagnetic metals that we tested were about right where the measured ones are large, but 1 to 2 μB too high where those are about 2 μB or less. Plain r²SCAN also gives moments, small or large, to many metals that have no magnetic order.", "r²SCAN's large moments on Mn made several metals' volumes over 5% too large in our tests."], "caution": "Some of these results are doubtful; see the notes after them.", "structure": {"cell": {"a": 3.959, "c": 7.319}, "sites": [["Mn", "2a", 0, 0, 0], ["Mn", "2c", 0, 0.5, 0.25], ["Pt", "2b", 0, 0, 0.5], ["Al", "2d", 0, 0.5, 0.75]], "relaxed_in": "r²SCAN", "starting_structure": "a calculated one from the Alexandria database"}, "values": {"magnetic_order": "antiferromagnetic", "kind_of_order_is_decided_in_this_method": true, "net_moment_μB_per_formula_unit": 0.0, "site_moments_μB": {"Mn1": [3.65, -3.65], "Mn2": [3.73, -3.73], "Pt": [0.09, -0.09]}, "with_spin_orbit": {"sizes_of_spin_moments_μB": {"Mn": 3.69}}, "without_it_on_the_same_k_points": {"sizes_of_spin_moments_μB": {"Mn": 3.69}}, "list_of_orders": [{"order": "spins opposed in all of the Mn1–Mn2 pairs at 2.68 Å and none of the Mn1–Mn1 pairs at 4.03 Å", "energy_meV_per_magnetic_atom": -195}, {"order": "the ground state's order (spins opposed in 3/4 of the Mn1–Mn2 pairs at 2.68 Å and half of the Mn1–Mn1 pairs at 4.03 Å)", "energy_meV_per_magnetic_atom": -192}, {"order": "spins opposed in half of the Mn1–Mn2 pairs at 2.68 Å and none of the Mn1–Mn1 pairs at 4.03 Å", "energy_meV_per_magnetic_atom": -98}, {"order": "parallel spins", "energy_meV_per_magnetic_atom": 0}]}, "ground_state": {"method": "r²SCAN", "program": "dft", "energy_above_hull_meV_per_atom": 4}, "notes_on_the_results": {"notes": ["By their coarse meshes of k-points, the list's energies can be several meV off.", "Spins are opposed in 3/4 of the Mn1–Mn2 pairs at 2.70 Å.", "This is the lowest state found from 16 collinear starts. The list's distances and energies, per Mn, are from rougher runs with fewer k-points, on one structure from earlier in the search, far from the final one. With the two compared states relaxed and with the full k-points, this state lies 157 meV per Mn below parallel spins. The order that is lowest in the list ends 16.6 meV per Mn above this one. The list leaves out further states, from −74 up.", "In its magnetic order, a distortion strains the crystal by up to 1.2% and shifts atoms by up to 0.04 Å, which is averaged out in the structure that is given."]}}